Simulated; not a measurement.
{"formula": "Li4MnV3(PO4)4", "space_group": "Pm", "property": "orbital make-up of the electronic states", "method": {"name": "r²SCAN+U (U = 1.7 eV on Mn and 1 eV on V), with Löwdin's projections of the states", "program": "our DFT code", "known_error": "In our tests on eleven compounds of Cr to Ni, VASP's U, which acts on other orbitals than our DFT code's, gave the d states 1 to 9 points more of the valence edge, in one made the lowest empty state another band's, and moved the d states' centre up by up to 0.4 eV and the anion's p down by up to 0.6 in the five where those were compared, while another choice of orbitals often changes a share by 10 to 60% of itself."}, "notes": ["Our DFT code projects the states on free atoms' orbitals, made orthogonal by Löwdin's method, and our own script averages over energy, so counts and shares are approximate.", "A shell's centre is the mean energy of the middle 80% of its filled states, over all its element's atoms, and its marks are the means around their 10% and 90% points. Its count includes its share of the bonds, so a formally empty shell has one too.", "What a shell has below the lowest energy that is counted, as in the 2s bands of N, O and F, is left out, so its count can be short.", "Energies are from the valence-band top, and states are counted down to −12 eV. A shell may have gaps between its marks, so its centre is a mean and needn't be a level. Weight in a distant band can pull a mark far out, and the centre too.", "The U lowers the filled states of the shell that it acts on and raises the empty ones, so these figures depend on its size.", "The shares of the highest filled and the lowest empty state are means over any states that are degenerate with them. Those within 0.3 eV can differ, since a flatter band nearby can outweigh that state.", "The remaining notes are on the crystal's structure and ground state.", "In our tests on oxides, the gap in r²SCAN with a U missed measured ones by 0.5 eV on average, and was about as often too wide as too narrow.", "r²SCAN+U can choose the wrong magnetic order, or give one to a crystal that really has none."], "caution": "Some of these results are doubtful; see the notes after them.", "structure": {"cell": {"a": 4.706, "b": 6.037, "c": 10.368, "beta": 89.97}, "sites": [["Li", "2c", 0, 0.2487, 0], ["Li", "2c", 0.5006, 0.2518, 0.498], ["Mn", "1a", 0.9748, 0, 0.7221], ["V", "1a", 0.5232, 0, 0.2255], ["V", "1b", 0.0216, 0.5, 0.2733], ["V", "1b", 0.4799, 0.5, 0.7758], ["P", "1a", 0.0921, 0, 0.4079], ["P", "1a", 0.4116, 0, 0.9124], ["P", "1b", 0.5906, 0.5, 0.0907], ["P", "1b", 0.9117, 0.5, 0.5906], ["O", "1a", 0.2132, 0, 0.5458], ["O", "1a", 0.2892, 0, 0.0503], ["O", "1a", 0.7352, 0, 0.9074], ["O", "1a", 0.7684, 0, 0.4043], ["O", "1b", 0.2352, 0.5, 0.596], ["O", "1b", 0.2672, 0.5, 0.0958], ["O", "1b", 0.7111, 0.5, 0.9526], ["O", "1b", 0.7925, 0.5, 0.4524], ["O", "2c", 0.2285, 0.2035, 0.3386], ["O", "2c", 0.2772, 0.2033, 0.8427], ["O", "2c", 0.7281, 0.2971, 0.1606], ["O", "2c", 0.7741, 0.2978, 0.6607]], "relaxed_in": "r²SCAN+U (U = 1.7 eV on Mn and 1 eV on V)", "starting_structure": "a calculated one from the Materials Project"}, "values": {"filled_shells": {"Mn 3d": {"electrons_per_atom": 5.2, "centre_eV": -3.72, "lower_mark_eV": -6.6, "upper_mark_eV": -1.9}, "V 3d": {"electrons_per_atom": 3.5, "centre_eV": -0.81, "lower_mark_eV": -5.9, "upper_mark_eV": -0.1}, "P 3p": {"electrons_per_atom": 1.1, "centre_eV": -8.13, "lower_mark_eV": -8.8, "upper_mark_eV": -6.2}, "O 2p": {"electrons_per_atom": 5.1, "centre_eV": -5.85, "lower_mark_eV": -8.9, "upper_mark_eV": -3.8}}, "shares_within_0.3_eV_of_the_valence_band_top_percent": {"V 3d": 91, "O 2p": 8, "the rest": 1}, "shares_within_0.3_eV_of_the_conduction_band_bottom_percent": {"Mn 3d": 33, "O 2p": 4, "V 3d": 3, "P 3p": 1, "the rest": 59}, "shares_of_the_highest_filled_state_percent": {"V 3d": 88, "O 2p": 10, "the rest": 1}, "shares_of_the_lowest_empty_state_percent": {"V 3d": 3, "O 2p": 3, "P 3p": 1, "the rest": 94}, "other_spins_edge_below_the_valence_band_top_eV": 0.01, "other_spins_edge_above_the_conduction_band_bottom_eV": 0.03, "top_and_bottom_have_opposite_spins": false}, "ground_state": {"method": "r²SCAN+U", "program": "our DFT code", "energy_above_hull_meV_per_atom": 10, "magnetic_order": "ferrimagnetic", "kind_of_order_is_decided_in_this_method": false}, "notes_on_the_results": {"notes": ["The rest of the states lies in shells that aren't named, such as most elements' outer s, or in no orbital, as between the atoms. At the conduction-band bottom it is so large that the named shells are a poor description. Most metals' empty p shells aren't projected on, so their neighbours' counts and shares take in part of that weight.", "The remaining notes are on the crystal's structure and ground state.", "The magnetic order is undecided, since the lowest states are too close to rank with confidence."]}, "run_times": {"this_property": ["Our DFT code, r²SCAN+U single point with density of states (28 atoms, 72 k-points, 648-point k-mesh for the density of states, spin-polarised): 4.5 min on 16 vCPUs (Intel Xeon)."]}}